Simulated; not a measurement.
{"formula": "Ba3Sn9Bi2", "space_group": "Immm", "property": "Mössbauer parameters", "of": {"nucleus": "119Sn"}, "method": {"name": "r²SCAN", "program": "dft", "known_error": "In our tests its isomer shifts missed 27 measured ones by 0.12 mm/s on average, and its splittings were typically a quarter off, and too large for tin(II)."}, "notes": ["The parameters are for atoms at rest. Velocities are for the γ ray of 23.87 keV. The splitting has the sign of eQVzz, for the excited level's tabulated quadrupole moment Q of −132 mb (Stone, IAEA, INDC(NDS)-0833, 2021). A site's number counts its element's sites in the structure's order.", "The isomer shift is against CaSnO₃ or SnO₂, from the density at the nucleus by a straight line that is fitted to the measured shifts of 27 sites. How well it ranks similar crystals hasn't been tested.", "Spin–orbit coupling is left out, which can move the gradients at and beside Sn and Bi. In our tests it moved some heavy elements' by next to nothing, and Bi's in Bi₂Se₃ by over half.", "The remaining notes are on the crystal's structure and ground state.", "r²SCAN puts grey tin, the reference for Sn, about 0.1 eV per atom too far below white tin, the metal (against the real difference in Mehl et al., arXiv:2010.07168). So a metal's formation energy can be about 0.1 eV too high for each Sn atom, as our fit to measured intermetallics also finds, with a wide scatter. That changes its energy above the hull only where elemental Sn is a competing phase."], "structure": {"cell": {"a": 5.255, "b": 10.416, "c": 16.793}, "sites": [["Ba", "2a", 0, 0, 0], ["Ba", "4i", 0, 0, 0.3081], ["Sn", "2d", 0.5, 0, 0.5], ["Sn", "8l", 0, 0.271, 0.1373], ["Sn", "8l", 0, 0.358, 0.3248], ["Bi", "4h", 0, 0.2262, 0.5]], "relaxed_in": "r²SCAN", "starting_structure": "a calculated one from the Alexandria database"}, "values": {"sites": {"Sn1": {"isomer_shift_mm_per_s": 3.15, "quadrupole_splitting_mm_per_s": -0.76, "Vzz_1e21_V_per_m2": 8.91, "asymmetry": 0.47, "Vzz_axis": "along b"}, "Sn2": {"isomer_shift_mm_per_s": 2.57, "quadrupole_splitting_mm_per_s": 1.26, "Vzz_1e21_V_per_m2": -15.1, "asymmetry": 0.21, "Vzz_axis": "at 70° to its shortest bond (to Sn)"}, "Sn3": {"isomer_shift_mm_per_s": 2.43, "quadrupole_splitting_mm_per_s": -0.56, "Vzz_1e21_V_per_m2": 6.74, "asymmetry": 0.03, "Vzz_axis": "at 81° to its shortest bond (to Sn)"}}, "mean_isomer_shift_mm_per_s": 2.58}, "ground_state": {"method": "r²SCAN", "program": "dft", "energy_above_hull_meV_per_atom": 128, "magnetic_order": "none"}, "notes_on_the_results": {"notes": ["By Löwdin's projections, Sn1's valence shell holds 1.76 s and 2.15 p electrons, of which the p orbital along the axis of Vzz holds 0.63 electrons, and the two across it 0.76 each on average; Sn2's valence shell holds 1.55 s and 2.56 p electrons, of which the p orbital along the axis of Vzz holds 0.99 electrons, and the two across it 0.79 each on average; Sn3's valence shell holds 1.49 s and 2.55 p electrons, of which the p orbital along the axis of Vzz holds 0.81 electrons, and the two across it 0.87 each on average. These counts move charge from anions to cations, so they compare only between sites with like neighbours, and to about 0.03 electron. In our tests such counts followed large changes of a gradient, but not always those of about 10%. In a few test crystals an s electron was worth about +3.6 mm/s of shift, and a p electron −0.4."]}, "run_times": {"this_property": ["r²SCAN single point with electric field gradients, 2 runs (14 atoms): 17 s (225 k-points) and 21 s (384 k-points) on 16 vCPUs (AMD EPYC).", "r²SCAN single point (14 atoms, 225 k-points): 17 s on 16 vCPUs (AMD EPYC).", "Together these used 15 vCPU-minutes."]}}